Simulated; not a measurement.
{"formula": "Na2PdS8O26", "space_group": "P2_1/c", "property": "relaxed structure and formation energy", "method": {"name": "r²SCAN", "program": "dft", "known_error": "On oxides and halides in our tests, it missed measured formation enthalpies by 0.07 eV per atom and volumes by 1% on average. Its competing phases and elements may have used any of our builds. Put on one zero, their energies agreed within 0.13 meV per atom in nine of ten, but about one magnetic run in fifty ended in another state."}, "notes": ["A learned potential took the relaxation's first steps, and DFT finished it. No distortion of lower symmetry was looked for, except any that an order of spins or orbitals brings, so the crystal may be unstable against one.", "The hull is built from a list of measured and predicted phases of these elements, in the same method. Most of those were relaxed by a learned potential and then loosely by DFT, which in a few left the potential's cell as it was.", "In our tests the cohesive energies of 22 transition metals missed by 0.4 eV per atom on average, and a compound carries its elements' errors in proportion.", "A label such as S1 counts that element's sites, in the structure's order.", "Our list of phases has no other structure of this formula, so none was compared.", "In our tests on compounds of Rh, Ir, Pd, Pt or Au with oxygen or a halogen, the gap in r²SCAN was typically 30 to 50% narrower than HSE06's, which may itself be too wide."], "values": {"formation_energy_eV_per_atom": -1.314, "energy_above_hull_meV_per_atom": 0, "cohesive_energy_eV_per_atom": 4.12, "band_gap_eV": 2.19, "gap_is_direct": true, "least_direct_gap_eV": 2.19, "density_g_per_cm3": 2.63, "volume_Å3_per_atom": 14.06, "magnetic_order": "none", "dimensions_of_bonding": 3, "is_polar": false, "nearest_neighbours_Å": {"S–O": 1.41, "Pd–O": 2.01, "Na–O": 2.38}, "neighbours": {"Na": "7 O at 2.38 to 2.64 Å", "Pd": "4 O (2 at 2.01 and 2 at 2.02 Å) [PdO₄ square]", "S1 and S4": "4 O at 1.41 to 1.66 Å", "S2 and S3": "4 O (3 at 1.42 to 1.48 and 1 at 1.73 Å)", "O1, O2, O7, O8, O9, O11 and O12": "1 S at 1.42 to 1.43 Å and 1 Na at 2.38 to 2.64 Å", "O3 and O6": "1 S at 1.48 Å and 1 Pd at 2.01 to 2.02 Å (S–O–Pd 124 to 127°)", "O4, O10 and O13": "2 S at 1.55 to 1.73 Å (121 to 125° apart)", "O5": "1 S at 1.41 Å"}, "lowest_mixture_of_other_formulas": [{"formula": "SO3", "space_group": "P2_1/c", "share_of_atoms": 0.432, "formation_energy_eV_per_atom": -1.117, "structure_is_from": "the Materials Project"}, {"formula": "Na2S2O7", "space_group": "P-1", "share_of_atoms": 0.297, "formation_energy_eV_per_atom": -1.748, "structure_is_from": "the Materials Project"}, {"formula": "PdS2O7", "space_group": "P2_1/c", "share_of_atoms": 0.27, "formation_energy_eV_per_atom": -1.104, "structure_is_from": "the Materials Project"}], "energy_above_that_mixture_meV_per_atom": -13}, "structure": {"cell": {"a": 7.07, "b": 16.082, "c": 9.326, "beta": 101.02}, "sites": [["Na", "4e", 0.2508, 0.123, 0.6182], ["Pd", "2a", 0, 0, 0], ["S", "4e", 0.155, 0.7055, 0.1963], ["S", "4e", 0.2178, 0.6168, 0.7393], ["S", "4e", 0.2859, 0.1503, 0.0483], ["S", "4e", 0.4575, 0.5889, 0.191], ["O", "4e", 0.0043, 0.6609, 0.1068], ["O", "4e", 0.0605, 0.6023, 0.8117], ["O", "4e", 0.1209, 0.1057, 0.0886], ["O", "4e", 0.1492, 0.7044, 0.6352], ["O", "4e", 0.1863, 0.7041, 0.3505], ["O", "4e", 0.2292, 0.5603, 0.6164], ["O", "4e", 0.3057, 0.2309, 0.1137], ["O", "4e", 0.3129, 0.5264, 0.1654], ["O", "4e", 0.312, 0.1393, 0.9019], ["O", "4e", 0.3595, 0.6782, 0.1471], ["O", "4e", 0.3809, 0.0877, 0.3786], ["O", "4e", 0.4033, 0.6343, 0.8238], ["O", "4e", 0.4814, 0.0946, 0.1389]], "relaxed_in": "r²SCAN", "before_relaxation": {"source": "a calculated one from the Materials Project", "space_group": "P2_1/c", "cell": {"a": 7.245, "b": 16.356, "c": 9.613, "beta": 101.15}, "sites": [["Na", "4e", 0.2564, 0.123, 0.6123], ["Pd", "2a", 0, 0, 0], ["S", "4e", 0.1588, 0.7073, 0.2033], ["S", "4e", 0.2119, 0.6144, 0.7442], ["S", "4e", 0.293, 0.1498, 0.0388], ["S", "4e", 0.4592, 0.5907, 0.1986], ["O", "4e", 0.0125, 0.6637, 0.1125], ["O", "4e", 0.0531, 0.602, 0.8107], ["O", "4e", 0.1268, 0.1069, 0.0745], ["O", "4e", 0.1569, 0.7036, 0.6427], ["O", "4e", 0.185, 0.7055, 0.3536], ["O", "4e", 0.222, 0.5595, 0.6224], ["O", "4e", 0.3117, 0.2298, 0.1012], ["O", "4e", 0.318, 0.5286, 0.1703], ["O", "4e", 0.3264, 0.1376, 0.8982], ["O", "4e", 0.3634, 0.6798, 0.1575], ["O", "4e", 0.3811, 0.0911, 0.3683], ["O", "4e", 0.3939, 0.6288, 0.8301], ["O", "4e", 0.4833, 0.0942, 0.1342]]}}, "notes_on_the_results": {"notes": ["Through its 7 O, Na shares corners with 7 S. Through its 4 O, Pd shares corners with 4 S. Through its 4 O, S1 shares corners with 1 Na and 2 S (S–O–S 121 to 125°). Through their 4 O, S2 and S3 each share corners with 2 Na, 1 Pd and 1 S (S–O–S 125°). Through its 4 O, S4 shares corners with 2 Na and 2 S (S–O–S 121 to 125°).", "The formation energy is relative to bcc Na, fcc Pd (ferromagnetic in r²SCAN, unlike the real metal; the moments lower that metal by about 10 meV per Pd atom), orthorhombic S₈ and O₂ molecules.", "The relaxed crystal is itself among the listed phases, one from the Materials Project, and the Materials Project or the COD lists a sample in its space group.", "No moments survive from a start with parallel spins.", "The band gap is direct, at Γ."]}, "run_times": {"relaxation_and_ground_state": ["The learned potential PET-MAD, first guess at the structure, which DFT may not use (74 atoms): 26 s on 4 vCPUs (Intel Xeon).", "r²SCAN single point, 2 runs (74 atoms): 21 s (40 k-points) and 23 s (12 k-points, spin-polarised) on 16 vCPUs (AMD EPYC).", "r²SCAN relaxation (74 atoms, 12 k-points, 11 steps): 40 s on 16 vCPUs (AMD EPYC).", "r²SCAN single point with band energies, 2 runs (74 atoms, 12 k-points): 30 s (bands at 33 k-points) and 45 s (bands at 48 k-points) on 16 vCPUs (AMD EPYC).", "Together these used 44 vCPU-minutes."]}}